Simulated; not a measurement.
{"formula": "Na5CuO2Te", "space_group": "P4/mmm", "property": "elastic stiffness", "method": {"name": "r²SCAN, from the stresses under strains of about 1% with the atoms relaxed, at 0 K", "program": "dft", "known_error": "In our tests of r²SCAN on semiconductors and insulators without moments, the bulk modulus was typically 6% from the measured one (167 crystals), and the shear modulus 4%, mostly too high (57)."}, "notes": ["The constants are the independent ones, in Voigt's notation, with x along a and y in the plane of a and b.", "The first three moduli are a polycrystal's, as Hill's means of Reuss's and Voigt's bounds, and they give the sound speeds and the Debye temperature. The hydrostatic bulk modulus is a single crystal's, in the limit of zero pressure. The minimum conductivity is Cahill's estimate of what vibrations alone would carry in the same solid fully disordered, at high temperature, and isn't the crystal's.", "An elastically stable crystal can still have unstable vibrations.", "The values leave out spin–orbit coupling.", "The remaining notes are on the crystal's structure and ground state.", "r²SCAN puts Cu's and Ag's filled d levels too high, so such a compound's gap is typically 0.6 to 1.1 eV too narrow, and can close."], "values": {"bulk_modulus_GPa": 35.9, "shear_modulus_GPa": 16.8, "young_modulus_GPa": 43.7, "poisson_ratio": 0.3, "elastically_stable": true, "elastic_constants_GPa": {"C11": 65.6, "C12": 12.6, "C13": 24.6, "C33": 70.6, "C44": 11.4, "C66": 19.5}, "density_g_per_cm3": 3.06, "hydrostatic_bulk_modulus_GPa": 35.6, "bulk_modulus_bounds_GPa": [35.6, 36.2], "shear_modulus_bounds_GPa": [15.9, 17.8], "universal_anisotropy_index": 0.62, "bulk_over_shear_modulus": 2.13, "young_moduli_along_x_y_z_GPa": [56.7, 56.7, 55.1], "linear_compressibilities_along_x_y_z_per_TPa": [10.7, 10.7, 6.73], "longitudinal_sound_speed_km_per_s": 4.37, "transverse_sound_speed_km_per_s": 2.35, "mean_sound_speed_km_per_s": 2.62, "debye_temperature_K": 285, "minimum_lattice_thermal_conductivity_W_per_m_K": 0.68}, "structure": {"cell": {"a": 4.699, "c": 8.32}, "sites": [["Na", "1a", 0, 0, 0], ["Na", "4i", 0, 0.5, 0.2581], ["Cu", "1b", 0, 0, 0.5], ["O", "2g", 0, 0, 0.2857], ["Te", "1c", 0.5, 0.5, 0]], "relaxed_in": "r²SCAN", "starting_structure": "a calculated one, made by putting other elements into a structure from the Materials Project or the Crystallography Open Database and relaxing it with the learned potential PET-OMat"}, "ground_state": {"method": "r²SCAN", "program": "dft", "energy_above_hull_meV_per_atom": 0, "magnetic_order": "none"}, "run_times": {"this_property": ["r²SCAN relaxation in a fixed cell for the elastic constants, 2 runs (9 atoms, 100 k-points, 4 steps): 5 to 6 s each on 16 vCPUs (AMD EPYC).", "r²SCAN relaxation in a fixed cell for the elastic constants, 3 runs (9 atoms, 100 k-points): from 5 s (1 step) to 13 s (4 steps) on 4 vCPUs (AMD EPYC), summing to 31 s.", "Together these used 5.0 vCPU-minutes."]}}